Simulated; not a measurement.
{"formula": "Rb2BiNpTe4", "space_group": "P2/m", "property": "relaxed structure and formation energy", "method": {"name": "r²SCAN+rVV10", "program": "dft", "known_error": "On compounds of Pa to Cm in our tests, with or without rVV10, it missed over 50 measured formation enthalpies by 0.07 to 0.08 eV per atom and 147 volumes by 2.2% on average."}, "notes": ["A learned potential took the relaxation's first steps, and DFT finished it. No distortion of lower symmetry was looked for, except any that an order of spins or orbitals brings, so the crystal may be unstable against one.", "The values with spin–orbit coupling rest on a further run, with no atom moved and the spins started along c. All the others leave it out. With Pa to Cm we haven't tested the coupling's effect on the formation energy against measurement, and it can differ much between functionals and between programs.", "The hull is built from a list of measured and predicted phases of these elements, in the same method. Most of those were relaxed by a learned potential and then loosely by DFT, which in a few left the potential's cell as it was.", "In our tests the cohesive energies of Th to Cm missed by up to 1 eV per atom.", "Without spin–orbit coupling, which lowers free atoms of Tl, Pb, Bi and Po, the cohesive energy is too high.", "A label such as Rb1 counts that element's sites, in the structure's order.", "The formation energy is relative to bcc Rb, rhombohedral Bi, α-Np and trigonal Te.", "Our list of phases has no other structure of this formula, so none was compared.", "A partly filled 5f shell has several states in r²SCAN, and a calculation can end in one that is up to 0.1 eV per atom above the lowest, with another gap and another ranking of the magnetic orders.", "The moments on neptunium are the spins alone, without the orbital moment, which opposes the spin and is usually as large or larger. The real moments on neptunium, and their order, may be quite different, or they may vanish.", "Neptunium has no stable isotope, so this crystal is radioactive.", "Its gap is called direct or indirect in the zone of the magnetic cell, which is twice as large as the crystal's primitive cell and folds its bands.", "Its two gaps alone don't show whether spin–orbit coupling has inverted the bands.", "With moments on an open 5f shell, the gap in r²SCAN+rVV10 was typically one to two thirds of HSE06's in our tests, both without spin–orbit coupling, which may narrow them.", "With spin–orbit coupling a gap in r²SCAN+rVV10 is usually too narrow, unless the bands are inverted, so it needn't be nearer the real one than the gap without.", "r²SCAN+rVV10 can choose the wrong magnetic order, or give one to a crystal that really has none."], "structure": {"cell": {"a": 7.955, "b": 4.586, "c": 8.864, "beta": 107.33}, "sites": [["Rb", "1a", 0, 0, 0], ["Rb", "1e", 0.5, 0.5, 0], ["Bi", "1f", 0, 0.5, 0.5], ["Np", "1g", 0.5, 0, 0.5], ["Te", "2m", 0.2346, 0, 0.7056], ["Te", "2n", 0.2639, 0.5, 0.2929]], "relaxed_in": "r²SCAN+rVV10", "before_relaxation": {"source": "a calculated one from the Alexandria database", "space_group": "P2/m", "cell": {"a": 8.054, "b": 4.636, "c": 8.935, "beta": 107.44}, "sites": [["Rb", "1a", 0, 0, 0], ["Rb", "1e", 0.5, 0.5, 0], ["Bi", "1f", 0, 0.5, 0.5], ["Np", "1g", 0.5, 0, 0.5], ["Te", "2m", 0.2361, 0, 0.702], ["Te", "2n", 0.27, 0.5, 0.2997]]}}, "values": {"formation_energy_eV_per_atom": -1.073, "energy_above_hull_meV_per_atom": 6, "cohesive_energy_eV_per_atom": 3.47, "band_gap_eV": 1.02, "gap_is_direct": false, "least_direct_gap_eV": 1.17, "density_g_per_cm3": 6.06, "volume_Å3_per_atom": 38.58, "magnetic_order": "antiferromagnetic", "kind_of_order_is_decided_in_this_method": true, "net_moment_μB_per_formula_unit": 0.0, "formation_energy_with_spin_orbit_eV_per_atom": -1.012, "band_gap_with_spin_orbit_eV": 0.38, "dimensions_of_bonding": 3, "is_polar": false, "nearest_neighbours_Å": {"Bi–Te": 3.17, "Np–Te": 3.17, "Rb–Te": 3.63}, "neighbours": {"Rb1": "6 Te at 3.63 Å [RbTe₆ octahedron, angles 78 to 102°]", "Rb2": "6 Te (2 at 3.63 and 4 at 3.64 Å) [RbTe₆ octahedron, angles 78 to 102°]", "Bi": "6 Te at 3.17 Å [BiTe₆ octahedron]", "Np": "6 Te (2 at 3.17 and 4 at 3.18 Å) [NpTe₆ octahedron]", "Te1": "2 Bi at 3.17 Å, 1 Np at 3.17 Å and 3 Rb (1 at 3.63 and 2 at 3.64 Å)", "Te2": "1 Bi at 3.17 Å, 2 Np at 3.18 Å and 3 Rb at 3.63 Å"}, "lowest_mixture_of_other_formulas": [{"formula": "RbBiTe2", "space_group": "R-3m", "share_of_atoms": 0.5, "formation_energy_eV_per_atom": -0.727, "structure_is_by_analogy": true}, {"formula": "RbNpTe2", "space_group": "R-3m", "share_of_atoms": 0.5, "formation_energy_eV_per_atom": -1.432, "structure_is_from": "Alexandria"}], "energy_above_that_mixture_meV_per_atom": 6}, "notes_on_the_results": {"notes": ["Through its 6 Te, Bi shares edges with 2 Bi and 4 Np. Through its 6 Te, Np shares edges with 4 Bi and 2 Np. That count leaves out Rb."]}, "run_times": {"relaxation_and_ground_state": ["The learned potential PET-OMat, first guess at the structure, which DFT may not use (8 atoms): 7 s on 4 vCPUs (Intel Xeon).", "r²SCAN+rVV10 single point, 15 runs (spin-polarised): from 30 s (8 atoms, 24 k-points, light settings) to 2.1 min (16 atoms, 16 k-points, light settings) on 4 vCPUs, summing to 15 min.", "r²SCAN+rVV10 single point (32 atoms, 9 k-points, spin-polarised, light settings): 43 s on 16 vCPUs (Intel Xeon).", "r²SCAN+rVV10 relaxation, 4 runs (spin-polarised): from 1.8 min (8 atoms, 140 k-points, 4 steps) to 2.8 min (8 atoms, 128 k-points, 4 steps) on 16 vCPUs (Intel Xeon), summing to 9.6 min.", "r²SCAN+rVV10 single point with band energies, 3 runs (16 atoms, spin-polarised): from 50 s (12 k-points, bands at 12 k-points) to 2.2 min (64 k-points, bands at 55 k-points) on 16 vCPUs (Intel Xeon), summing to 4.7 min.", "r²SCAN+rVV10+SOC single point with band energies, 2 runs (16 atoms, 12 k-points): 7.4 min (bands at 12 k-points) and 39 min (with a search for the band edges over many further k-points) on 16 vCPUs (Intel Xeon).", "Together these used 18 vCPU-hours."]}}